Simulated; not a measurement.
{"formula": "PdAm(IO3)4", "space_group": "P1", "property": "orbital make-up of the electronic states", "method": {"name": "r²SCAN, with Löwdin's projections of the states", "program": "our DFT code", "known_error": "In our tests on 61 crystals, our DFT code and VASP agreed within 0.05 eV on a centre and 1 point on a share nine times in ten, but another choice of orbitals often changes a share by 10 to 60% of itself, and typically moves a centre by 0.1 eV, or by 0.3 for an early metal's d and 0.7 for a metal's p."}, "notes": ["Our DFT code projects the states on free atoms' orbitals, made orthogonal by Löwdin's method, and our own script averages over energy, so counts and shares are approximate.", "A shell's centre is the mean energy of the middle 80% of its filled states, over all its element's atoms, and its marks are the means around their 10% and 90% points. Its count includes its share of the bonds, so a formally empty shell has one too.", "What a shell has below the lowest energy that is counted, as in the 2s bands of N, O and F, is left out, so its count can be short.", "Energies are from the valence-band top, and states are counted down to −12 eV. A shell may have gaps between its marks, so its centre is a mean and needn't be a level. Weight in a distant band can pull a mark far out, and the centre too.", "In reality the 5f states of Am are much changed by spin–orbit coupling and by correlation, which are left out, so their figures are only a rough guide.", "The shares of the highest filled and the lowest empty state are means over any states that are degenerate with them. Those within 0.3 eV can differ, since a flatter band nearby can outweigh that state.", "The rest of the states lies in shells that aren't named, such as most elements' outer s, or in no orbital, as between the atoms. Most metals' empty p shells aren't projected on, so their neighbours' counts and shares take in part of that weight.", "The d shell of Am is wide enough to take in part of the neighbours' states, so its weight in the filled states can be too high.", "These states are calculated without spin–orbit coupling, which would split I 5p.", "The remaining notes are on the crystal's structure and ground state.", "Nearly all the compounds of Am from which the hull is built are copies of like elements' compounds, so a missing competing phase is likelier than usual.", "A partly filled 5f shell has several states in r²SCAN, and a calculation can end in one that is up to 0.1 eV per atom above the lowest, with another gap and another ranking of the magnetic orders. In our tests against measurement, r²SCAN bound trivalent americium too weakly, by about 0.8 eV for each Am atom, and tetravalent by 0.4. So it can make americium divalent where it really isn't.", "The ground state's moments on americium are the spins alone, without the orbital moments that spin–orbit coupling brings. In trivalent americium, the usual kind, the orbital moment cancels the spin, so americium may really have no moment.", "r²SCAN puts the filled 5f levels of americium too high and the empty ones too low, so the real gap may be much wider than r²SCAN's, as it was by 1.5 to 2 eV in our tests of three dioxides.", "r²SCAN can choose the wrong magnetic order, or give one to a crystal that really has none."], "values": {"filled_shells": {"Pd 4d": {"electrons_per_atom": 8.8, "centre_eV": -1.74, "lower_mark_eV": -5.1, "upper_mark_eV": -1.0}, "Am 6d": {"electrons_per_atom": 1.0, "centre_eV": -5.62, "lower_mark_eV": -8.1, "upper_mark_eV": -3.4}, "Am 5f": {"electrons_per_atom": 6.3, "centre_eV": -0.88, "lower_mark_eV": -2.0, "upper_mark_eV": -0.5}, "I 5p": {"electrons_per_atom": 2.2, "centre_eV": -7.31, "lower_mark_eV": -8.3, "upper_mark_eV": -4.2}, "O 2p": {"electrons_per_atom": 4.8, "centre_eV": -4.71, "lower_mark_eV": -7.8, "upper_mark_eV": -3.1}}, "shares_within_0.3_eV_of_the_valence_band_top_percent": {"Pd 4d": 40, "O 2p": 24, "Am 5f": 22, "I 5p": 5, "Am 6d": 1, "the rest": 8}, "shares_within_0.3_eV_of_the_conduction_band_bottom_percent": {"Am 5f": 70, "O 2p": 12, "Pd 4d": 11, "I 5p": 3, "Am 6d": 1, "the rest": 3}, "shares_of_the_highest_filled_state_percent": {"Pd 4d": 47, "O 2p": 31, "Am 5f": 9, "I 5p": 5, "the rest": 8}, "shares_of_the_lowest_empty_state_percent": {"Am 5f": 88, "O 2p": 5, "I 5p": 3, "the rest": 3}, "other_spins_edge_below_the_valence_band_top_eV": 1.06, "other_spins_edge_above_the_conduction_band_bottom_eV": 1.03, "top_and_bottom_have_opposite_spins": false}, "structure": {"cell": {"a": 5.658, "b": 7.367, "c": 8.211, "alpha": 108.93, "beta": 94.27, "gamma": 112.56}, "sites": [["Pd", "1a", -0.0177, -0.0017, 0.0061], ["Am", "1a", 0.8065, 1.0025, 0.5278], ["I", "1a", 0.0711, 0.6201, 0.7202], ["I", "1a", 0.101, 0.713, 0.2507], ["I", "1a", 0.3936, 0.3564, 0.369], ["I", "1a", 0.4852, 0.2943, 0.8495], ["O", "1a", 0.0845, 0.2801, 0.2226], ["O", "1a", 0.1267, 0.1411, 0.8158], ["O", "1a", 0.1328, 0.5702, 0.9179], ["O", "1a", 0.2505, 0.2813, 0.5439], ["O", "1a", 0.4223, 0.9405, 0.3223], ["O", "1a", 0.4568, 0.636, 0.4557], ["O", "1a", 0.56, 0.0681, 0.757], ["O", "1a", 0.589, 0.3613, 0.0833], ["O", "1a", 0.8125, 0.3564, 0.5797], ["O", "1a", 0.8293, 0.7241, 0.777], ["O", "1a", 0.9091, 0.8506, 0.2029], ["O", "1a", 1.0029, 0.7419, 0.4624]], "relaxed_in": "r²SCAN", "starting_structure": "a guess, made by putting other elements into another crystal's structure, with its cell estimated from like compounds, by learned potentials and a fit to DFT's volumes"}, "ground_state": {"method": "r²SCAN", "program": "our DFT code", "energy_above_hull_meV_per_atom": 73, "magnetic_order": "ferromagnetic"}, "notes_on_the_results": {"notes": ["The remaining notes are on the crystal's structure and ground state.", "One compound that might be among its lowest competing phases, AmI₃O₉ (space group P2_1/c, with 52 atoms in its primitive cell), went uncalculated, so the energy above the hull may be too low."]}, "run_times": {"this_property": ["Our DFT code, r²SCAN single point with density of states (18 atoms, 120 k-points, 792-point k-mesh for the density of states, spin-polarised): 15 min on 16 vCPUs (Intel Xeon)."]}}